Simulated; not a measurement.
{"what": "The least recoil energy that knocks Si off a surface, as in sputtering and in the ion step of plasma atomic layer etching", "surface": "bare Si(100), with buckled dimers (p(2×2)), then modified (added F: 20 in the cell, or 16.9 per nm²)", "kick": "It's given to the Si atom, and not to the ligands that hang on it, along the outward normal.", "series": "Other records change the material, its ending, the modifier, its coverage, the kicked atoms or the angle.", "method": "Born–Oppenheimer molecular dynamics in plane-wave PAW DFT, with r²SCAN in VASP, a cutoff of 400 eV and no dipole correction. It has a shifted 2×2 mesh, Gaussian smearing of 0.08 eV, whose free energy it follows, and the PAW files F, H and Si.", "search": "The kicked atoms are given one common velocity, and the rest start still, at 0 K. Velocity Verlet moves them on VASP's forces, with no thermostat and a time step that keeps each move under about 0.1 Å. As bonds stretch, the electrons are solved again from spin-polarised starts, and a lower state is taken. A trial near the threshold then goes back to about where that state became the lower. The energy that it still gains is added to the outward motion of the kicked atoms and their ligands. A trial ends once the leading atom has turned back, or has come clear, with whatever it carries, by 2.5 Å more than the covalent radii's sum and at least 4 Å, or by 0.8 Å less once it's over the whole slab and pulled by under 0.2 eV/Å. One that does neither in 1.6 ps or 700 steps, or that nears the slab's next image, counts as not leaving. One that is clear counts as leaving if it has energy to spare. That is its kinetic energy along the normal, less the binding that remains and the numerical drift of the total energy, of which a hot molecule, or one with atoms that weren't kicked, is charged only its rise's share. The binding comes from the slab and the fragment calculated apart, each neutral and as it stands. Kicks are tried until one that takes it off and one that doesn't lie within 6%. That assumes that a stronger kick never does less, which can fail where the atom runs into others or can take them with it.", "limits": "This is one site and one direction, and counts only the first flight. What leaves is taken to be neutral, and the electrons stay in their lowest state that was found. Their total spin is free to change, which a real flight may be too quick for, and would then cost more. There are no vibrations, which would spread the threshold, and no spin–orbit coupling, which would lower it for a heavy open-shell atom. It isn't the ion energy at which sputtering begins, since an ion passes on only part of its energy, and that has to be turned outwards.", "check_against_measurements": "Three thresholds in r²SCAN were checked against electron-beam damage. A threshold's largest part is the energy to free an atom, which was checked by 24 elements' cohesive energies, without zero-point or spin–orbit terms. In r²SCAN those are a mean of 0.36 eV (6%) off, and the differences between elements 0.51 eV (25%), of which 94% have the right sign. The three thresholds meet the marks that were set beforehand, but those differences miss theirs, of 20%, so a comparison between elemental solids is rough. Si's own cohesive energy is 4.67 eV, 0.2% over its sublimation enthalpy at 298 K (CODATA, 1989). Its bonds to other elements weren't checked.", "slab": "F₂₀H₁₆Si₅₆, over 118 Å². The slab was cut from the bulk crystal, with 7 atomic layers and an H-capped back. The lowest 2 layers and their H are held. Of the surface before its modification: The p(2×2) buckling stands in for the real face's closely related c(4×2). The modified layer is the lowest, in r²SCAN+rVV10 in our DFT code, of those that learned potentials proposed after 14,269 trial structures. A plasma leaves a layer that is less ordered, and often thicker. Its lattice is r²SCAN+rVV10's, from our DFT code. Its free atoms were relaxed in r²SCAN in VASP, to a largest force of 0.02 eV/Å.", "threshold_in_r²SCAN": {"no_threshold": "The search was stopped unfinished, for want of computing time. A kick of 12.22 eV took the Si off, as SiF₃. The threshold may be much lower."}, "the_kicked_atoms": {"about": "In r²SCAN, before the kick. Bonds are judged by distance, up to 1.25 times the covalent radii's sum, but none is counted between a compound's cations, and only one for an H on a non-metal. Bader's charges scatter by about 0.1 e between like atoms, and divide a bond between the host's own atoms unreliably.", "kicked_mass_Da": 28.1, "depth_of_the_Si_under_the_highest_atom_Å": 0.67, "bonds_to_the_rest_Å": {"Si–Si": [2.37], "Si–F": [1.58, 1.58, 1.59]}, "Bader_charges_e": {"the_kicked_Si": 2.33, "mean_of_the_atoms_that_hold_it": {"F": -0.83, "Si": 0.25}}, "the_slab's_gap_on_these_k_points_eV": 1.84}, "frozen_removal_energy": {"about": "The energy to take the kicked atoms far away with every atom frozen, theirs and the slab's, as single points on the r²SCAN structure. The slab and the free atoms are each neutral, and each the lowest that a few starting spins led to. The other methods start from r²SCAN's electronic states, and only rVV10 has long-range dispersion. Nothing relaxes, so it's more than a desorption energy.", "eV": {"r²SCAN": 18.26, "r²SCAN+rVV10": 18.42, "PBEsol": 18.14, "RPBE": 16.46, "HSE06": 18.43}, "the_methods": "agree that it costs energy", "spread_eV": 1.97, "spread_%_of_r²SCAN's": 10.8, "moments_in_r²SCAN_μB": {"free Si": 2, "the slab that is left": 2.0}}, "trials_in_r²SCAN": [{"kick_eV": 12.22, "outcome": "SiF₃ leaves", "after_fs": 65, "steps_calculated": 45, "highest_rise_of_its_centre_with_any_ligands_still_near_it_Å": 1.87, "kinetic_energy_along_the_normal_eV": 3.14, "binding_that_remains_eV": 0.1, "spare_eV": 3.02, "gained_by_changes_of_spin_state_eV": 0.09, "drift_of_the_total_energy_%_of_the_kick": 0.4}, {"kick_eV": 16.85, "outcome": "SiF₃ leaves", "after_fs": 61, "steps_calculated": 57, "highest_rise_of_its_centre_with_any_ligands_still_near_it_Å": 2.05, "kinetic_energy_along_the_normal_eV": 4.09, "binding_that_remains_eV": 0.17, "spare_eV": 3.89, "gained_by_changes_of_spin_state_eV": 0.14, "drift_of_the_total_energy_%_of_the_kick": 0.4}, {"kick_eV": 20.88, "outcome": "SiF₃ leaves", "after_fs": 77, "steps_calculated": 70, "highest_rise_of_its_centre_with_any_ligands_still_near_it_Å": 2.8, "kinetic_energy_along_the_normal_eV": 4.76, "binding_that_remains_eV": 0.23, "spare_eV": 4.51, "gained_by_changes_of_spin_state_eV": 0.14, "drift_of_the_total_energy_%_of_the_kick": 0.1}, {"kick_eV": 23.24, "outcome": "SiF₃ leaves, and is so stretched that it may come apart", "after_fs": 115, "steps_calculated": 97, "highest_rise_of_its_centre_with_any_ligands_still_near_it_Å": 4.26, "kinetic_energy_along_the_normal_eV": 5.08, "binding_that_remains_eV": -0.04, "spare_eV": 5.1, "gained_by_changes_of_spin_state_eV": 0.13, "drift_of_the_total_energy_%_of_the_kick": 0.2}, {"kick_eV": 24.52, "outcome": "SiF₃ leaves, and is so stretched that it may come apart", "after_fs": 116, "steps_calculated": 100, "highest_rise_of_its_centre_with_any_ligands_still_near_it_Å": 5.08, "kinetic_energy_along_the_normal_eV": 5.49, "binding_that_remains_eV": 0.01, "spare_eV": 5.46, "gained_by_changes_of_spin_state_eV": 0.13, "drift_of_the_total_energy_%_of_the_kick": 0.1}, {"kick_eV": 25.87, "outcome": "Si leaves", "after_fs": 140, "steps_calculated": 106, "highest_rise_of_its_centre_with_any_ligands_still_near_it_Å": 9.16, "kinetic_energy_along_the_normal_eV": 2.94, "binding_that_remains_eV": 0.44, "spare_eV": 2.29, "gained_by_changes_of_spin_state_eV": 0.13, "drift_of_the_total_energy_%_of_the_kick": 0.8}], "the_slowest_flight_that_left": {"about": "In r²SCAN, after the kick of 12.22 eV. The rise, the kinetic energy and the pull are along the normal, for the centre of mass of the kicked atoms with any ligands that hung on them, less any that have broken away. Their moment is that within the PAW spheres, which hold only part of it.", "columns": ["fs", "rise_Å", "kinetic_energy_eV", "the_cell's_potential_energy_eV", "pull_back_eV_per_Å", "moment_μB"], "rows": [[16.86, 0.5, 3.97, 3.77, -0.58, 0.51], [35.26, 1.05, 3.65, 7.64, 1.24, 0.0], [52.05, 1.51, 3.2, 5.99, 0.33, 0.4]], "hardest_pull_eV_per_Å": 1.28, "at_a_rise_of_Å": 1.12, "as_SiF₃_comes_clear": {"angle_from_the_normal_deg": 1, "kinetic_energy_of_its_sideways_motion_eV": 0.0, "kinetic_energy_of_its_rotation_and_vibration_eV": 5.05, "kinetic_energy_of_the_slab_eV": 0.27, "largest_move_of_an_atom_of_the_slab_Å": 0.16}}, "tests_of_the_method": {"The frozen removal energy in r²SCAN on a Γ-centred 3×3 mesh": {"eV": 18.26, "difference_eV": -0.01, "difference_%": 0.0}}, "structure": {"about": "In Å, with atoms counted from 0.", "cell": [[10.872, 0.0, 0.0], [0.0, 10.872, 0.0], [0.0, 0.0, 24.7]], "symbols": ["Si", "Si", "Si", "Si", "Si", "Si", "Si", "Si", "Si", "Si", "Si", "Si", "Si", "Si", "Si", "Si", "H", "H", "H", "H", "H", "H", "H", "H", "H", "H", "H", "H", "H", "H", "H", "H", "Si", "Si", "Si", "Si", "Si", "Si", "Si", "Si", "Si", "Si", "Si", "F", "Si", "Si", "Si", "Si", "Si", "Si", "Si", "Si", "Si", "Si", "Si", "Si", "F", "F", "Si", "Si", "Si", "Si", "Si", "F", "F", "Si", "Si", "Si", "Si", "Si", "Si", "F", "F", "F", "F", "Si", "F", "F", "F", "Si", "Si", "Si", "F", "F", "F", "F", "Si", "Si", "F", "F", "F", "F"], "positions": [[5.436, 5.436, 2.928], [8.154, 8.154, 2.928], [5.436, 0.0, 2.928], [8.154, 2.718, 2.928], [0.0, 5.436, 2.928], [2.718, 8.154, 2.928], [0.0, 0.0, 2.928], [2.718, 2.718, 2.928], [9.513, 6.795, 4.287], [1.359, 9.513, 4.287], [9.513, 1.359, 4.287], [1.359, 4.077, 4.287], [4.077, 6.795, 4.287], [6.795, 9.513, 4.287], [4.077, 1.359, 4.287], [6.795, 4.077, 4.287], [4.622, 4.638, 2.007], [6.25, 6.233, 2.007], [7.356, 7.339, 2.007], [8.951, 8.968, 2.007], [4.644, 10.056, 2.0], [6.227, 0.815, 2.0], [7.338, 1.927, 2.0], [8.969, 3.509, 2.0], [0.791, 6.251, 2.0], [10.08, 4.62, 2.0], [3.533, 8.945, 2.0], [1.903, 7.362, 2.0], [0.814, 0.798, 2.007], [10.057, 10.074, 2.007], [1.92, 1.904, 2.007], [3.515, 3.532, 2.007], [8.146, 5.428, 5.71], [0.014, 8.151, 5.584], [8.163, -0.006, 5.629], [10.864, 2.72, 5.654], [1.35, 6.816, 6.936], [1.31, 1.379, 7.065], [4.117, 4.052, 6.932], [0.018, 5.511, 8.344], [-0.084, -0.02, 8.394], [2.714, 2.805, 8.317], [6.756, 4.067, 9.7], [0.477, 4.027, 12.7], [13.582, -0.007, 5.71], [5.45, 2.715, 5.584], [13.599, -5.441, 5.629], [16.3, -2.716, 5.654], [6.786, 1.381, 6.936], [9.531, 4.039, 7.078], [6.746, -4.057, 7.065], [9.553, -1.384, 6.932], [8.118, 2.647, 8.398], [5.352, -5.457, 8.395], [8.149, -2.631, 8.318], [12.706, 4.615, 9.555], [8.925, 2.329, 12.71], [9.596, -6.815, 10.798], [4.095, 9.475, 7.078], [2.682, 8.083, 8.397], [3.559, 6.271, 9.696], [7.269, 10.051, 9.556], [3.872, 6.38, 12.041], [2.92, 5.295, 12.711], [5.317, 5.985, 12.552], [5.454, 0.075, 8.344], [8.994, 0.835, 9.697], [9.482, -3.991, 9.679], [12.191, -1.368, 9.698], [6.747, -1.969, 11.493], [8.429, -5.694, 10.871], [8.355, -0.139, 12.713], [8.176, -5.444, 12.413], [7.986, -2.732, 12.119], [5.948, -3.197, 10.809], [1.312, 3.466, 11.492], [5.022, 3.288, 12.345], [2.551, 2.703, 12.117], [0.512, 2.239, 10.807], [4.046, 1.444, 9.679], [2.993, -0.258, 10.869], [5.558, 2.587, 11.029], [6.542, 1.427, 11.565], [3.499, 7.761, 12.712], [4.159, -1.38, 10.798], [2.738, -0.01, 12.411], [9.304, 0.948, 12.041], [10.994, -2.847, 11.028], [11.98, -4.005, 11.565], [10.458, -2.145, 12.344], [10.75, 0.558, 12.555], [5.911, -1.408, 12.701]], "held_atoms": [0, 1, 2, 3, 4, 5, 6, 7, 8, 9, 10, 11, 12, 13, 14, 15, 16, 17, 18, 19, 20, 21, 22, 23, 24, 25, 26, 27, 28, 29, 30, 31], "kicked_atoms": [62], "direction_of_the_kick": [0, 0, 1], "moves_of_over_0.2_Å_by_the_end_of_the_trial_at_12.22_eV": {"Si 62": [-0.02, -0.04, 2.7], "F 63": [0.02, 0.06, 1.45], "F 64": [0.06, 0.09, 1.41], "F 83": [-0.08, -0.06, 1.52]}}, "run_times": ["r²SCAN relaxation in VASP (92 atoms): 749 s on 32 vCPUs (AMD EPYC).", "single point in VASP (r²SCAN), 10 runs (88 to 92 atoms): 66 to 4,010 s each on 32 vCPUs (AMD EPYC, Intel Xeon).", "single points of a free atom or molecule in VASP, in several spin states (r²SCAN), 6 runs (1 to 4 atoms): 32 to 182 s each on 16 vCPUs (AMD EPYC, Intel Xeon).", "a leg of a r²SCAN trajectory in VASP, 29 runs (92 atoms): 1,892 to 12,296 s each on 32 vCPUs (AMD EPYC, Intel Xeon).", "single points in VASP (r²SCAN, r²SCAN+rVV10, PBEsol, RPBE), 2 runs (91 to 92 atoms): 206 to 782 s each on 32 vCPUs (AMD EPYC).", "single points of a free atom or molecule in VASP, in several spin states (r²SCAN, r²SCAN+rVV10, PBEsol, RPBE) (1 atoms): 51 s on 16 vCPUs (AMD EPYC).", "r²SCAN single point in VASP, with Bader's charges by critic2 (92 atoms): 118 s on 32 vCPUs (AMD EPYC).", "single points in VASP (r²SCAN, HSE06), 2 runs (91 to 92 atoms): 1,417 to 5,835 s each on 32 vCPUs (AMD EPYC).", "single points of a free atom or molecule in VASP, in several spin states (r²SCAN, HSE06) (1 atoms): 46 s on 16 vCPUs (AMD EPYC)."]}